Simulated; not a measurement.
{"formula": "Sr9Bi3N2", "space_group": "P-3m1", "property": "orbital make-up of the electronic states", "method": {"name": "r²SCAN+rVV10, with Löwdin's projections of the states", "program": "our DFT code", "known_error": "In our tests on 61 crystals, our DFT code and VASP agreed within 0.05 eV on a centre and 1 point on a share nine times in ten, but another choice of orbitals often changes a share by 10 to 60% of itself, and typically moves a centre by 0.1 eV, or by 0.3 for an early metal's d and 0.7 for a metal's p."}, "notes": ["Our DFT code projects the states on free atoms' orbitals, made orthogonal by Löwdin's method, and our own script averages over energy, so counts and shares are approximate.", "A shell's centre is the mean energy of the middle 80% of its filled states, over all its element's atoms, and its marks are the means around their 10% and 90% points. Its count includes its share of the bonds, so a formally empty shell has one too.", "What a shell has below the lowest energy that is counted, as in the 2s bands of N, O and F, is left out, so its count can be short.", "Energies are from the Fermi level, and states are counted down to −12 eV, or −17 for Bi 6s. A shell may have gaps between its marks, so its centre is a mean and needn't be a level. Weight in a distant band can pull a mark far out, and the centre too.", "Densities of states are of both spins, and are converged to about 5%, except beside narrow peaks and in dips. Those at the Fermi level are averaged over about 0.1 eV, so beside a steep edge they take in its tail.", "The rest of the states lies in shells that aren't named, such as most elements' outer s, or in no orbital, as between the atoms. Most metals' empty p shells aren't projected on, so their neighbours' counts and shares take in part of that weight.", "The empty d shell of Sr is projected on for the shares, and not for the counts.", "The d shell of Sr is wide enough to take in part of the neighbours' states, so its weight at the Fermi level can be too high.", "These states are calculated without spin–orbit coupling, which would split Bi 6p."], "values": {"filled_shells": {"Bi 6s": {"electrons_per_atom": 1.9, "centre_eV": -11.49, "lower_mark_eV": -11.6, "upper_mark_eV": -11.2}, "Bi 6p": {"electrons_per_atom": 4.8, "centre_eV": -3.03, "lower_mark_eV": -4.0, "upper_mark_eV": -2.5}, "N 2p": {"electrons_per_atom": 4.9, "centre_eV": -2.98, "lower_mark_eV": -3.8, "upper_mark_eV": -2.5}}, "states_at_the_fermi_level_per_eV_per_atom": 0.22, "mean_states_per_eV_per_atom_in_ranges_from_the_fermi_level": {"−1.5 to 0 eV": 0.14, "−0.3 to 0 eV": 0.16, "0 to 0.3 eV": 0.38, "0 to 1.5 eV": 0.96}, "shares_at_the_fermi_level_percent": {"Sr 4d": 78, "Bi 6p": 4, "Bi 6s": 2, "N 2p": 1, "the rest": 15}, "states_at_the_fermi_level_per_eV_per_atom_of_its_element": {"Sr 4d": 0.26, "Bi 6s": 0.025, "Bi 6p": 0.043, "N 2p": 0.011}}, "structure": {"cell": {"a": 7.443, "c": 9.118}, "sites": [["Sr", "3e", 0.5, 0, 0], ["Sr", "6i", 0.1729, 0.8271, 0.3244], ["Bi", "1a", 0, 0, 0], ["Bi", "2d", "1/3", "2/3", 0.666], ["N", "2d", "1/3", "2/3", 0.1684]], "relaxed_in": "r²SCAN+rVV10", "starting_structure": "a calculated one from the Alexandria database"}, "ground_state": {"method": "r²SCAN+rVV10", "program": "our DFT code", "energy_above_hull_meV_per_atom": 46, "magnetic_order": "none"}, "notes_on_the_results": {"notes": ["Within 1.5 eV of the Fermi level the density of states, per eV and atom and averaged over about 0.1 eV, is highest (1.22) at +0.80 eV. Unaveraged, it is under 0.002, as in a gap or a very light band, from about −2.03 to −1.38 eV."]}, "run_times": {"this_property": ["Our DFT code, r²SCAN+rVV10 single point with density of states, 2 runs (14 atoms, 144 k-points, 800-point k-mesh for the density of states): 34 s each on 16 vCPUs (AMD EPYC).", "Of these, the runs added for the analysis of the shells (methods run: r²SCAN+rVV10) used 9.1 vCPU-minutes.", "Of these, the runs added for the analysis of the Fermi level (methods run: r²SCAN+rVV10) used 9.1 vCPU-minutes.", "A calculation may also rest on runs that weren't added for it."]}}